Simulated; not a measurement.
{"material": "amorphous Ge₃₁Sb₂₉S₄₀", "family": "selector and phase-change alloys", "design": {"base": "Ge", "second": "S", "second_percent": 40, "third": "Sb", "third_percent": 29, "fourth": null, "fourth_percent": 0}, "nominal_atomic_percent": {"Ge": 31.0, "S": 40.0, "Sb": 29.0}, "method": "One cell of this glass, which learned potentials quenched from the melt and DFT then relaxed. One cell's values scatter about the glass's. The melts were cooled under a load, which was chosen to bring six trial glasses near their measured densities. So fast a quench leaves more disorder than a real glass has, and the composition may really crystallise or unmix. VASP then calculated the cells in r²SCAN+rVV10 at one k-point, without spin. A cell counts as relaxed if no force is over 0.15 eV/Å. A learned potential proposes how the ions follow a strain or a field, and directions in which it slides are pinned. That can leave one cell's modulus a fifth too high. The moduli are Voigt's averages, an upper bound. Neighbours are counted within 0.4 Å of the sum of their covalent radii but not across four-membered rings, and their means are over the atoms. The mean bond length averages each kind of bond's median. The formation energy is from the elements' crystals and molecules, whose runs had their own cutoff and k-meshes, with no correction. The electrons' responses are plain r²SCAN's. The spectrum is of independent electrons on a finer mesh, with the empty bands raised by HSE06's shift. Tauc's line is fitted where α is 100,000 to 400,000 per cm. The index is at 1550 nm, from that spectrum alone. The index leaves out the defects' absorption, below the Tauc gap or under 0.25 eV in r²SCAN. A nearly gapless cell's index can be a fifth from the others'.", "check_against_measurements": {"summary": "Against measurements on chalcogenide films and glasses, this method's mean error, and its root-mean-square error in a change, were: density 3% low and 4% (32 cases, and 1 with no value); Young's modulus 14% low and 20% (32 cases); index 7% high and 11% (18 cases); dielectric constant κ 4% high and 24% (8 cases, and 2 with no value); Tauc gap 22% low and 29% (27 cases). Over amorphous materials of all sorts, they were 1% high and 2% for 50 bond lengths, and 1% high and 13% for 53 coordination numbers. Between like materials the Tauc gap did no better than predicting no change. There were too few cases to judge dielectric constant κ. No formation energy or thermal conductivity was compared.", "properties": {"density": {"bar": "met", "least_change_taken_as_resolved": "10%"}, "Young's modulus": {"bar": "missed, with an error in a change of 20%, against a bar of 13% and 44% for predicting no change", "least_change_taken_as_resolved": "22%"}, "refractive index": {"bar": "missed, with an error in a change of 11%, against a bar of 3.5% and 22% for predicting no change", "least_change_taken_as_resolved": "13%"}, "mean bond length": {"bar": "missed, with an error in a change of 2.7% among films, against a bar of 2% and 22% for predicting no change", "least_change_taken_as_resolved": "4%"}, "mean coordination number": {"bar": "missed, with an error in a change of 13% (15% among films), against a bar of 10% and 69% for predicting no change", "least_change_taken_as_resolved": "17%"}}, "failed": {"Tauc gap, between like materials": "an error in a change of 29%, against a bar of 9% and 24% for predicting no change"}}, "atoms_in_the_cell": {"Ge": 32, "S": 41, "Sb": 30}, "density_g_per_cm3": 4.355, "youngs_modulus_gpa": 31.899, "mean_coordination": 2.932, "mean_bond_length_angstrom": 2.493, "formation_energy_ev_per_atom": -0.096, "refractive_index": 3.889, "tauc_gap_ev": 0.81, "bulk_modulus_gpa": 23.85, "shear_modulus_gpa": 12.489, "hse06_gap_between_levels_at_gamma_ev": 0.683, "failures": ["It gave no response to a field. The electrons didn't reach self-consistency."], "structure_from_the_learned_potential": {"cubic_cell_side_angstrom": 14.017, "positions_angstrom": {"Ge": [[1.733, 4.733, 0.405], [6.058, 1.795, 4.318], [3.322, 1.873, 7.402], [8.4, 4.811, 9.51], [8.799, 6.867, 3.004], [0.145, 5.13, 4.233], [9.526, 1.787, 3.05], [8.722, 1.233, 0.82], [3.736, 3.896, 10.292], [7.547, 9.558, 9.56], [13.089, 10.749, 6.165], [7.409, 12.389, 7.382], [11.891, 9.439, 2.648], [10.669, 1.331, 13.286], [5.449, 5.338, 7.019], [0.554, 10.104, 9.473], [10.765, 3.308, 11.825], [14.005, 4.349, 10.542], [4.595, 6.861, 0.175], [9.037, 7.518, 10.55], [3.015, 11.924, 7.127], [3.28, 3.908, 4.269], [9.466, 12.464, 2.923], [5.761, 10.129, 0.4], [7.191, 9.939, 4.455], [1.906, 6.964, 9.567], [10.127, 10.617, 1.44], [11.234, 7.175, 3.176], [11.844, 5.497, 1.509], [6.653, 1.743, 8.418], [1.945, 9.718, 7.508], [11.406, 5.47, 12.956]], "S": [[12.501, 12.593, 0.605], [6.963, 8.167, 7.809], [11.442, 10.497, 4.624], [8.941, 10.929, 8.188], [3.584, 4.189, 7.89], [2.519, 2.026, 5.217], [7.177, 6.107, 10.758], [6.889, 2.244, 0.085], [8.404, 0.303, 8.255], [12.309, 2.918, 10.231], [0.722, 9.271, 5.665], [5.367, 4.922, 13.487], [0.983, 8.461, 10.912], [5.471, 1.104, 6.556], [8.599, 5.141, 1.57], [2.409, 6.986, 0.219], [8.289, 2.08, 4.878], [7.394, 3.867, 7.664], [13.576, 5.665, 12.341], [0.251, 5.658, 8.739], [4.056, 0.554, 11.393], [10.083, 7.232, 12.647], [3.383, 6.05, 10.918], [12.373, 9.882, 12.388], [12.351, 2.126, 0.532], [1.082, 0.378, 13.152], [3.527, 10.053, 1.272], [10.16, 6.067, 9.096], [1.659, 2.903, 10.645], [3.138, 7.875, 7.923], [5.429, 4.191, 4.856], [3.137, 3.56, 2.094], [7.906, 6.452, 4.994], [5.558, 8.425, 12.942], [13.979, 9.459, 1.884], [8.951, 2.908, 10.547], [0.087, 5.718, 1.961], [5.226, 7.058, 2.339], [2.209, 5.745, 4.942], [10.972, 0.072, 3.242], [8.097, 13.141, 1.144]], "Sb": [[11.415, 0.145, 6.663], [4.129, 10.698, 10.719], [7.492, 13.331, 10.96], [12.394, 6.671, 5.537], [12.804, 2.693, 6.893], [4.697, 9.488, 5.211], [5.403, 12.32, 12.871], [2.479, 12.163, 2.21], [10.08, 10.604, 12.753], [3.158, 1.632, 13.497], [11.29, 3.622, 3.365], [13.791, 2.491, 4.188], [1.281, 13.71, 8.187], [0.065, 10.905, 13.85], [6.122, 1.967, 11.134], [13.983, 0.395, 1.3], [12.405, 13.198, 9.234], [5.035, 12.601, 8.768], [7.363, 12.558, 4.631], [10.328, 13.254, 11.609], [6.267, 4.146, 1.622], [4.6, 13.845, 1.249], [13.923, 13.203, 5.664], [10.616, 4.463, 6.029], [7.869, 9.184, 1.988], [1.613, 12.139, 10.721], [8.74, 8.541, 6.191], [4.045, 12.219, 4.699], [3.174, 8.241, 3.071], [12.075, 10.392, 8.659]]}}, "structure_relaxed_by_dft": {"cubic_cell_side_angstrom": 14.061, "positions_angstrom": {"Ge": [[1.762, 4.836, 0.372], [6.108, 1.94, 4.399], [3.332, 1.892, 7.536], [8.48, 4.726, 9.488], [8.784, 6.912, 2.887], [0.137, 5.255, 4.191], [9.467, 1.854, 3.1], [8.594, 1.224, 0.936], [3.791, 3.865, 10.34], [7.582, 9.539, 9.482], [13.283, 10.827, 5.972], [7.341, 12.404, 7.429], [11.923, 9.523, 2.592], [10.584, 1.307, 13.491], [5.493, 5.346, 7.118], [0.56, 10.14, 9.52], [10.768, 3.213, 11.897], [0.014, 4.23, 10.626], [4.639, 6.849, 0.058], [9.123, 7.473, 10.518], [3.064, 11.888, 7.246], [3.248, 3.958, 4.353], [9.38, 12.495, 2.988], [5.944, 10.018, 0.209], [7.174, 9.995, 4.474], [1.874, 6.922, 9.655], [10.147, 10.738, 1.431], [11.227, 7.251, 3.069], [11.864, 5.541, 1.442], [6.685, 1.626, 8.468], [1.978, 9.687, 7.583], [11.451, 5.441, 12.948]], "S": [[12.56, 12.754, 0.585], [7.023, 8.09, 7.771], [11.472, 10.424, 4.639], [8.926, 10.893, 8.04], [3.581, 4.227, 7.957], [2.482, 2.093, 5.333], [7.324, 6.002, 10.824], [6.779, 2.21, 0.129], [8.44, 0.228, 8.2], [12.385, 2.79, 10.361], [0.862, 9.278, 5.637], [5.237, 4.821, 13.48], [0.815, 8.402, 10.92], [5.46, 1.147, 6.566], [8.496, 5.254, 1.397], [2.446, 7.103, 0.167], [8.353, 2.225, 4.977], [7.387, 3.793, 7.704], [13.672, 5.551, 12.421], [0.299, 5.52, 8.811], [4.135, 0.553, 11.585], [10.31, 7.336, 12.542], [3.351, 6.002, 11.023], [12.591, 10.013, 12.574], [12.322, 2.235, 0.504], [1.077, 0.477, 13.277], [3.958, 10.122, 1.282], [10.219, 6.002, 9.028], [1.726, 2.823, 10.73], [3.124, 7.812, 8.014], [5.413, 4.297, 4.89], [3.083, 3.583, 2.183], [7.879, 6.526, 4.875], [5.822, 8.232, 12.86], [14.043, 9.629, 2.005], [9.065, 2.793, 10.429], [0.059, 5.822, 1.892], [5.306, 6.963, 2.224], [2.187, 5.842, 4.94], [10.889, 0.108, 3.219], [7.937, 13.188, 1.273]], "Sb": [[11.544, 0.092, 6.488], [4.101, 10.78, 10.869], [7.478, 13.193, 11.196], [12.349, 6.774, 5.476], [12.79, 2.716, 6.831], [4.71, 9.333, 5.213], [5.29, 12.41, 13.002], [2.147, 12.584, 2.502], [10.246, 10.63, 12.814], [3.173, 1.682, 13.648], [11.334, 3.638, 3.28], [13.867, 2.59, 4.16], [1.231, 13.69, 8.133], [0.223, 11.148, 14.021], [6.27, 1.863, 11.259], [14.003, 0.499, 1.394], [12.543, 13.221, 9.066], [5.025, 12.66, 8.909], [7.188, 12.644, 4.706], [10.331, 13.324, 11.759], [6.175, 4.206, 1.602], [4.325, 14.032, 1.635], [0.014, 13.303, 5.391], [10.633, 4.502, 5.942], [7.909, 9.298, 2.008], [1.562, 12.19, 10.87], [8.798, 8.582, 6.146], [4.012, 12.072, 4.751], [3.312, 8.319, 2.873], [12.222, 10.45, 8.464]]}}, "run_times": ["melt and quench on a learned NEP in LAMMPS, and an anneal on PET-MAD-S 1.6, 6 runs (97 to 103 atoms): 1,158 to 1,276 s each on 4 vCPUs (AMD EPYC).", "r²SCAN+rVV10 relaxation in VASP, 6 runs (97 to 103 atoms): 371 to 1,422 s each on 16 vCPUs (AMD EPYC, Intel Xeon).", "r²SCAN response to a field in VASP, with no result, 2 runs: 51 to 7,421 s each on 16 vCPUs (AMD EPYC, Intel Xeon).", "r²SCAN+rVV10 elastic constants in VASP, 6 runs (97 to 103 atoms): 697 to 1,334 s each on 16 vCPUs (AMD EPYC, Intel Xeon).", "HSE06 levels in VASP, 4 runs (97 to 103 atoms): 149 to 193 s each on 16 vCPUs (AMD EPYC).", "r²SCAN optical spectrum in VASP, 4 runs (97 to 103 atoms): 405 to 776 s each on 16 vCPUs (AMD EPYC).", "r²SCAN response to a field in VASP, 2 runs (97 to 103 atoms): 1,667 to 4,936 s each on 16 vCPUs (AMD EPYC).", "r²SCAN+rVV10 force constants in VASP, 2 runs (97 to 103 atoms): 388 to 573 s each on 16 vCPUs (AMD EPYC, Intel Xeon)."]}